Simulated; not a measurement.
{"formula": "Sc2Hf", "space_group": "C2/m", "property": "magnetic moments under pressure", "method": {"name": "r²SCAN, from cells of slightly less and more volume with the shape and atoms relaxed, at 0 K", "program": "dft", "known_error": "In our tests of r²SCAN on three strongly magnetic metals, the net moment's fall with pressure was within 12% of the measured one in two of them, but three times too small in YFe₂, and in 29 crystals whose d ln m/d ln V was 1 or more, another meta-GGA found no magnetic order in half, and typically differed by a factor of two in the rest."}, "notes": ["The values leave out spin–orbit coupling."], "caution": "The crystal's structure or ground state is in some doubt; see the notes after the results.", "values": {"log_moment_slope_with_log_volume": -0.25, "hydrostatic_bulk_modulus_GPa": 70.9}, "structure": {"cell": {"a": 11.831, "b": 3.259, "c": 7.603, "beta": 103.51}, "sites": [["Sc", "4i", 0.1327, 0, 0.03], ["Sc", "4i", 0.1909, 0, 0.6373], ["Hf", "4i", 0.4775, 0, 0.6904]], "relaxed_in": "r²SCAN", "starting_structure": "a guess, made by putting other elements into another crystal's structure, and relaxing or resizing it with learned potentials"}, "ground_state": {"method": "r²SCAN", "program": "dft", "energy_above_hull_meV_per_atom": 20, "magnetic_order": "ferromagnetic", "kind_of_order_is_decided_in_this_method": false}, "notes_on_the_results": {"notes": ["With 2% less and more volume (steps of 0.02 in ln V), and the shape and atoms relaxed, in the same magnetic order, the pressure changes by +1.47 and −1.37 GPa, which is a bulk modulus of 70.9 GPa. Each 1% of volume changes a by 0.39%, b by 0.31% and c by 0.31%, and the angles too.", "The integral of the spin density's size, which is 0.25 μB per atom, changes by +0.49% when squeezed and by −0.51% when stretched, so d ln m/d ln V is −0.25. The net moment changes by +0.006 and −0.006 μB per formula unit.", "The remaining notes are on the crystal's structure and ground state.", "The magnetic order is undecided, since the lowest states are too close to rank with confidence. DFT often gives a metal weak moments that the real one lacks, so this one's may not be real."]}, "run_times": {"this_property": ["r²SCAN relaxation in a fixed cell, 7 runs (6 atoms, 750 k-points, spin-polarised): from 21 s (1 step) to 77 s (4 steps) on 16 vCPUs (AMD EPYC), summing to 6.3 min."]}}